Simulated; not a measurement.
{"formula": "La2Zr2O7", "space_group": "Fd-3m", "property": "relaxed structure and ground state", "method": {"name": "r²SCAN+rVV10", "program": "dft", "in_general": "The crystal is relaxed with density functional theory in a plane-wave PAW code, using r²SCAN+rVV10, with spin. That is r²SCAN, a meta-GGA functional, with the nonlocal rVV10 term for dispersion forces. DFT starts from a learned potential's guess (PET-MAD or PET-OMat) where that lies near the starting structure, and from the starting structure too where the guess goes far. A few collinear magnetic orders are tried wherever a moment survives, and the relaxation keeps the starting symmetry unless such an order lowers it. All this is at 0 K, for perfectly ordered crystals, without zero-point energy, spin–orbit coupling or a Hubbard U."}, "structure": {"origin_choice": 2, "cell": {"a": 10.786}, "sites": [["La", "16c", 0, 0, 0], ["Zr", "16d", 0.5, 0.5, 0.5], ["O", "8a", 0.125, 0.125, 0.125], ["O", "48f", 0.4181, 0.125, 0.125]], "relaxed_in": "r²SCAN+rVV10", "starting_structure": "a measured one from the Crystallography Open Database", "before_relaxation": {"space_group": "Fd-3m", "origin_choice": 2, "cell": {"a": 10.786}, "sites": [["La", "16c", 0, 0, 0], ["Zr", "16d", 0.5, 0.5, 0.5], ["O", "8a", 0.125, 0.125, 0.125], ["O", "48f", 0.42, 0.125, 0.125]]}}, "values": {"volume_Å3_per_atom": 14.26, "density_g_per_cm3": 6.06, "formation_energy_eV_per_atom": -3.853, "cohesive_energy_eV_per_atom": 7.52, "band_gap_eV": 4.51, "least_direct_gap_eV": 4.51, "magnetic_order": "none"}, "measured": ["Measured at an unlisted temperature: a = 10.786 Å (Deiseroth and Müller-Buschbaum, Zeitschrift für anorganische und allgemeine Chemie, 1970; COD 2002248). The relaxed volume is the same. In the measured cell, the relaxed fractional coordinates put every atom within 0.02 Å of its measured place."], "notes_on_the_results": {"notes": ["Relaxed La₂Zr₂O₇: space group Fd-3m, 22 atoms in the primitive cell, 14.26 Å³ per atom, 6.06 g/cm³", "Neighbours: La has 8 O (2 at 2.34 and 6 at 2.63 Å, the nearest two 180° apart). Zr has 6 O at 2.10 Å [ZrO₆ octahedron, angles 83 to 97°]. O1 has 4 La at 2.34 Å. O2 has 2 Zr at 2.10 Å (130° apart) and 2 La at 2.63 Å. The shortest La–La distance is 3.81 Å, La–Zr 3.81 Å and Zr–Zr 3.81 Å.", "Formation energy: −3.853 eV per atom, from double hcp La (space group P6_3/mmc), ω-Zr (space group P6/mmm, lower in r²SCAN+rVV10 than its usual form) and O₂ molecules.", "Magnetism: no moments survive from a start with parallel spins.", "Band gap (r²SCAN+rVV10): 4.51 eV, direct, at Γ."]}, "run_times": {"this_calculation": ["r²SCAN+rVV10 single point, 2 runs (22 atoms): 7 s (3×3×3 k-mesh, spin-polarised) and 7 s (5×5×5 k-mesh) on 4 vCPUs (AMD EPYC 9R45).", "r²SCAN+rVV10 relaxation (22 atoms, 3×3×3 k-mesh, 5 steps): 15 s on 4 vCPUs (Intel Xeon Platinum 8488C).", "r²SCAN+rVV10 single point with band energies, 2 runs (22 atoms, 3×3×3 k-mesh): 8 s (bands at 5 k-points) and 13 s (bands at 20 k-points) on 4 vCPUs (Intel Xeon).", "Together these used 3.3 vCPU-minutes."]}}